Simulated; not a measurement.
{"formula": "CdS", "space_group": "R3m", "property": "effective masses", "method": {"name": "r²SCAN+rVV10 without spin–orbit coupling or phonons, as the bare bands' conductivity masses, averaged over each edge's carriers at 300 K", "program": "The DFT code and BoltzTraP2 26.3.1", "known_error": "In our tests against HSE06 with spin–orbit coupling, r²SCAN's mean masses were 8% off for the electrons of 12 semiconductors and 13% off for the holes of nine, which were mostly too light."}, "notes": ["A carrier's mass is the harmonic mean over directions.", "The distance to the next band is the least at one k-point, among the states within 0.1 eV of the edge.", "Spin–orbit coupling splits a degenerate valence top, and can make the holes' density-of-states mass lighter.", "The remaining notes are on the crystal's structure and ground state.", "The gap in r²SCAN+rVV10 is typically 20 to 30% too narrow, by our tests."], "values": {"electron_mass_mₑ": 0.17, "electron_masses_by_direction_mₑ": {"in the ab plane": 0.17, "along c": 0.16}, "electron_density_of_states_mass_mₑ": 0.16, "effective_density_of_conduction_states_at_300_K_per_cm3": 1.6e+18, "conduction_bottom_at": "Γ", "distance_to_the_next_conduction_band_eV": 1.08, "hole_mass_mₑ": 1.2, "hole_masses_by_direction_mₑ": {"in the ab plane": 1.1, "along c": 1.5}, "hole_density_of_states_mass_mₑ": 1.9, "effective_density_of_valence_states_at_300_K_per_cm3": 6.7e+19, "valence_top_at": "Γ", "distance_to_the_next_valence_band_eV": 0.0}, "measured": ["Measured on CdS (wurtzite, P63mc): electron mass 0.21 m_e (300 K).", "Measured on CdS (P63mc): electron mass 0.21 m_e (single crystal, in the basal plane).", "Measured on CdS (P63mc): electron mass 0.21 m_e (along c).", "Measured on CdS (hexagonal, P63mc): electron mass 0.21 m_e.", "Measured on CdS (P63mc): electron mass 0.2 m_e (single crystal, along c).", "Measured on CdS (P63mc): electron mass 0.2 m_e (at Γ).", "Measured on CdS (phase not stated): hole mass 0.8 m_e (weighted average).", "Measured on CdS (P63mc): hole mass 0.7 m_e (in the basal plane).", "Measured on CdS (wurtzite, P63mc): hole mass 0.81 m_e (along c, B valence band).", "Measured on CdS (wurtzite, P63mc): hole mass 0.7 m_e (in the basal plane, A valence band).", "Measured on CdS (wurtzite, P63mc): hole mass 0.8 m_e.", "Measured on CdS (phase not stated): hole mass 0.7 m_e (in the basal plane, 4.2 K)."], "structure": {"cell": {"a": 4.142, "c": 50.553}, "sites": [["Cd", "3a", 0, 0, 0], ["Cd", "3a", 0, 0, 0.1333], ["Cd", "3a", 0, 0, 0.2666], ["Cd", "3a", 0, 0, 0.4], ["Cd", "3a", 0, 0, 0.5333], ["S", "3a", 0, 0, 0.0502], ["S", "3a", 0, 0, 0.1835], ["S", "3a", 0, 0, 0.3168], ["S", "3a", 0, 0, 0.4502], ["S", "3a", 0, 0, 0.5835]], "relaxed_in": "r²SCAN+rVV10", "starting_structure": "a calculated one from the Alexandria database"}, "ground_state": {"method": "r²SCAN+rVV10", "program": "dft", "energy_above_hull_meV_per_atom": 0, "magnetic_order": "none"}, "notes_on_the_results": {"notes": ["Two bands meet at the valence top."]}, "run_times": {"this_property": ["r²SCAN+rVV10 single point with band energies (10 atoms, 49 k-points, bands at 28 k-points): 17 s on 4 vCPUs (AMD EPYC).", "r²SCAN+rVV10 single point with band energies, 5 runs (10 atoms, 49 k-points): from 9 s (bands at 57 k-points) to 24 s (bands at 320 k-points) on 16 vCPUs (AMD EPYC), summing to 81 s.", "BoltzTraP2, band interpolation and Boltzmann transport (10 atoms, 8 bands, 328 irreducible k-points): 11 s on 4 vCPUs (Intel Xeon).", "Together these used 23 vCPU-minutes."]}}